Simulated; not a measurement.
{"formula": "Cd2Mn3O8", "space_group": "C2/m", "property": "infrared spectrum", "method": {"name": "r²SCAN+U (U = 1.7 eV on Mn), from the harmonic vibrations at Γ and the Born charges, with those charges from Berry phases, and with the electronic permittivity in HSE06", "program": "dft", "known_error": "In our tests of r²SCAN on 200 measured infrared and Raman lines of 41 crystals, half of the frequencies were within 1.6% and nine in ten within 7%, soft ones worst, but no intensity was compared with a measurement; none of those tests was on a magnet."}, "notes": ["In our tests HSE06's electronic permittivity was 5% below the measured one in MnO, and 7 to 25% below PBEsol+U's in four oxides.", "By symmetry, the optical modes are 10Ag + 8Bg, seen in Raman spectra alone; and 7Au + 11Bu, seen in infrared spectra alone.", "Only a few kinds of bond are examined in naming a mode's motion, so it may also stretch others.", "The lines are at their harmonic, transverse frequencies. Stability away from Γ wasn't calculated. Intensities are areas, averaged over directions and for a mole of the formula as it's written. A relative one has the largest as 100, and is null where symmetry forbids the line. Brackets give the direction of the field that is absorbed. Only the main shares of the kinetic energy are given.", "The remaining notes are on the crystal's structure and ground state.", "In our tests on oxides, the gap in r²SCAN with a U missed measured ones by 0.5 eV on average, and was about as often too wide as too narrow.", "r²SCAN+U can choose the wrong magnetic order, or give one to a crystal that really has none."], "caution": "Some of these results are doubtful; see the notes after them.", "values": {"infrared_active_lines": 18, "strongest_line_cm-1": 421, "its_intensity_km_per_mol": 2174, "total_intensity_km_per_mol": 11122, "highest_polar_longitudinal_frequency_cm-1": 718, "lines": [{"frequency_cm-1": 130, "symmetry": "Ag", "relative_intensity": null, "raman_active": true, "kinetic_energy": "Cd 99%"}, {"frequency_cm-1": 130, "symmetry": "Bg", "relative_intensity": null, "raman_active": true, "kinetic_energy": "Cd 90%"}, {"frequency_cm-1": 139, "symmetry": "Ag", "relative_intensity": null, "raman_active": true, "kinetic_energy": "Cd 97%"}, {"frequency_cm-1": 141, "symmetry": "Au (∥ b)", "relative_intensity": 3, "raman_active": false, "kinetic_energy": "Cd 53%, Mn 31%, O 16%"}, {"frequency_cm-1": 154, "symmetry": "Bu (⊥ b)", "relative_intensity": 4, "raman_active": false, "kinetic_energy": "Cd 55%, Mn 27%, O 18%"}, {"frequency_cm-1": 191, "symmetry": "Bu (⊥ b)", "relative_intensity": 14, "raman_active": false, "kinetic_energy": "Cd 46%, O 33%, Mn 21%"}, {"frequency_cm-1": 221, "symmetry": "Bg", "relative_intensity": null, "raman_active": true, "kinetic_energy": "O 59%, Mn 38%"}, {"frequency_cm-1": 239, "symmetry": "Bu (⊥ b)", "relative_intensity": 6, "raman_active": false, "kinetic_energy": "Mn 66%, O 25%"}, {"frequency_cm-1": 272, "symmetry": "Ag", "relative_intensity": null, "raman_active": true, "kinetic_energy": "O 98%"}, {"frequency_cm-1": 289, "symmetry": "Bg", "relative_intensity": null, "raman_active": true, "kinetic_energy": "Mn 68%, O 28%"}, {"frequency_cm-1": 291, "symmetry": "Au (∥ b)", "relative_intensity": 10, "raman_active": false, "kinetic_energy": "Mn 78%, O 20%"}, {"frequency_cm-1": 305, "symmetry": "Bg", "relative_intensity": null, "raman_active": true, "kinetic_energy": "O 50%, Mn 48%"}, {"frequency_cm-1": 338, "symmetry": "Bu (⊥ b)", "relative_intensity": 5, "raman_active": false, "kinetic_energy": "O 69%, Mn 29%"}, {"frequency_cm-1": 339, "symmetry": "Au (∥ b)", "relative_intensity": 3, "raman_active": false, "kinetic_energy": "O 95%"}, {"frequency_cm-1": 383, "symmetry": "Bu (⊥ b)", "relative_intensity": 34, "raman_active": false, "kinetic_energy": "O 75%, Mn 25%"}, {"frequency_cm-1": 412, "symmetry": "Bg", "relative_intensity": null, "raman_active": true, "kinetic_energy": "O 94%", "motion": "stretches Mn–O"}, {"frequency_cm-1": 414, "symmetry": "Ag", "relative_intensity": null, "raman_active": true, "kinetic_energy": "O 58%, Mn 40%"}, {"frequency_cm-1": 421, "symmetry": "Au (∥ b)", "relative_intensity": 100, "raman_active": false, "kinetic_energy": "O 78%, Mn 22%", "motion": "stretches Mn–O"}, {"frequency_cm-1": 435, "symmetry": "Bu (⊥ b)", "relative_intensity": 45, "raman_active": false, "kinetic_energy": "Mn 66%, O 33%", "motion": "stretches Mn–O"}, {"frequency_cm-1": 442, "symmetry": "Ag", "relative_intensity": null, "raman_active": true, "kinetic_energy": "O 64%, Mn 36%"}, {"frequency_cm-1": 447, "symmetry": "Bu (⊥ b)", "relative_intensity": 18, "raman_active": false, "kinetic_energy": "O 74%, Mn 26%", "motion": "stretches Mn–O"}, {"frequency_cm-1": 484, "symmetry": "Ag", "relative_intensity": null, "raman_active": true, "kinetic_energy": "O 96%", "motion": "stretches Mn–O"}, {"frequency_cm-1": 492, "symmetry": "Bg", "relative_intensity": null, "raman_active": true, "kinetic_energy": "O 84%, Mn 16%", "motion": "stretches Mn–O"}, {"frequency_cm-1": 499, "symmetry": "Au (∥ b)", "relative_intensity": 87, "raman_active": false, "kinetic_energy": "O 84%, Mn 16%", "motion": "stretches Mn–O"}, {"frequency_cm-1": 509, "symmetry": "Bg", "relative_intensity": null, "raman_active": true, "kinetic_energy": "O 90%", "motion": "stretches Mn–O"}, {"frequency_cm-1": 511, "symmetry": "Bu (⊥ b)", "relative_intensity": 85, "raman_active": false, "kinetic_energy": "O 89%", "motion": "stretches Mn–O"}, {"frequency_cm-1": 549, "symmetry": "Ag", "relative_intensity": null, "raman_active": true, "kinetic_energy": "O 92%", "motion": "stretches Mn–O"}, {"frequency_cm-1": 565, "symmetry": "Au (∥ b)", "relative_intensity": 10, "raman_active": false, "kinetic_energy": "O 87%", "motion": "stretches Mn–O"}, {"frequency_cm-1": 574, "symmetry": "Bu (⊥ b)", "relative_intensity": 34, "raman_active": false, "kinetic_energy": "O 76%, Mn 24%", "motion": "stretches Mn–O"}, {"frequency_cm-1": 587, "symmetry": "Ag", "relative_intensity": null, "raman_active": true, "kinetic_energy": "O 94%", "motion": "stretches Mn–O"}, {"frequency_cm-1": 595, "symmetry": "Bg", "relative_intensity": null, "raman_active": true, "kinetic_energy": "O 92%", "motion": "stretches Mn–O"}, {"frequency_cm-1": 607, "symmetry": "Au (∥ b)", "relative_intensity": 6, "raman_active": false, "kinetic_energy": "O 95%", "motion": "stretches Mn–O"}, {"frequency_cm-1": 612, "symmetry": "Bu (⊥ b)", "relative_intensity": 2, "raman_active": false, "kinetic_energy": "O 82%, Mn 18%", "motion": "stretches Mn–O"}, {"frequency_cm-1": 648, "symmetry": "Ag", "relative_intensity": null, "raman_active": true, "kinetic_energy": "O 100%", "motion": "stretches Mn–O"}, {"frequency_cm-1": 649, "symmetry": "Bu (⊥ b)", "relative_intensity": 45, "raman_active": false, "kinetic_energy": "O 78%, Mn 22%", "motion": "stretches Mn–O"}, {"frequency_cm-1": 692, "symmetry": "Ag", "relative_intensity": null, "raman_active": true, "kinetic_energy": "O 96%", "motion": "stretches Mn–O"}]}, "structure": {"cell": {"a": 10.789, "b": 5.817, "c": 4.944, "beta": 109.08}, "sites": [["Cd", "4i", 0.2789, 0, 0.8394], ["Mn", "2a", 0, 0, 0], ["Mn", "4h", 0, 0.2585, 0.5], ["O", "4i", 0.0973, 0, 0.4013], ["O", "4i", 0.3966, 0, 0.5483], ["O", "8j", 0.1027, 0.2225, 0.8891]], "relaxed_in": "r²SCAN+U (U = 1.7 eV on Mn)", "starting_structure": "a measured one from the Crystallography Open Database"}, "ground_state": {"method": "r²SCAN+U", "program": "dft", "energy_above_hull_meV_per_atom": 0, "magnetic_order": "ferromagnetic", "kind_of_order_is_decided_in_this_method": false}, "notes_on_the_results": {"notes": ["The second strongest line, at 499 cm⁻¹, is 87% as strong as the strongest, so a small error could make them change places.", "The Born charges, as means over directions and each element's atoms, are 2.66 for Cd, 3.94 for Mn and −2.14 for O. A line's dipole needn't follow from the mean Born charges, since their principal values run from 2.22 to 3.47 for Cd, from 1.65 to 6.50 for Mn and from −3.32 to −0.80 for O.", "The remaining notes are on the crystal's structure and ground state.", "The magnetic order is undecided, since the lowest states are too close to rank with confidence.", "The gap depends on the order: in r²SCAN+U and on the same k-points, another state, with opposed spins and no net moment, has a gap that is 0.27 eV wider."]}, "run_times": {"this_property": ["r²SCAN+U finite-difference Γ-point phonons with their ground state (13 atoms, 120 k-points, spin-polarised): 3.0 min on 16 vCPUs (AMD EPYC).", "r²SCAN+U single point with Berry-phase polarisation, 8 runs (13 atoms, 150 k-points, spin-polarised): 22 to 46 s each on 4 vCPUs (AMD EPYC), summing to 4.7 min.", "r²SCAN+U single point with Berry-phase polarisation, 16 runs (13 atoms, 150 k-points, spin-polarised): 13 to 21 s each on 16 vCPUs (AMD EPYC), summing to 4.7 min.", "HSE06 single point (13 atoms, 32 k-points, spin-polarised): 21 s on 16 vCPUs (AMD EPYC).", "HSE06 DFPT permittivity and Born charges with their ground state (13 atoms, 32 k-points, further k-points of its own for the field's response, spin-polarised): 5.4 min on 16 vCPUs (AMD EPYC).", "Together these used 3.9 vCPU-hours."]}}